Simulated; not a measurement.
{"formula": "CaBiAlO4", "space_group": "Cmcm", "property": "band gap under pressure", "method": {"name": "r²SCAN, from cells of slightly less and more volume with the shape and atoms relaxed, at 0 K", "program": "dft", "known_error": "In our tests of r²SCAN on nine mostly stiff crystals without moments, the gap's dE/d ln V was on average 1.0 eV from the measured one and its dE/dP 7 meV per GPa, though a soft crystal's error per GPa can be many times that."}, "notes": ["The slopes leave out spin–orbit coupling, which can change them.", "The remaining notes are on the crystal's structure and ground state.", "With spin–orbit coupling a gap in r²SCAN is usually too narrow, so it needn't be nearer the real one than the gap without."], "caution": "Some of these results are doubtful; see the notes after them.", "structure": {"cell": {"a": 5.912, "b": 9.34, "c": 7.184}, "sites": [["Ca", "4a", 0, 0, 0], ["Bi", "4c", 0, 0.3291, 0.25], ["Al", "4c", 0, 0.6476, 0.25], ["O", "8f", 0, 0.2458, 0.5533], ["O", "8g", 0.2268, 0.5175, 0.25]], "relaxed_in": "r²SCAN", "starting_structure": "a calculated one from the Alexandria database"}, "values": {"gap_slope_with_pressure_meV_per_GPa": -3.4, "gap_slope_with_log_volume_eV": 0.33, "least_direct_gap_slope_with_log_volume_eV": 0.39, "hydrostatic_bulk_modulus_GPa": 96.5}, "ground_state": {"method": "r²SCAN", "program": "dft", "energy_above_hull_meV_per_atom": 104, "band_gap_eV": 2.28, "band_gap_with_spin_orbit_eV": 1.79, "magnetic_order": "none"}, "notes_on_the_results": {"notes": ["With 2% less and more volume (steps of 0.02 in ln V), and the shape and atoms relaxed, the pressure changes by +2.02 and −1.84 GPa, which is a bulk modulus of 96.5 GPa. Each 1% of volume changes a by 0.59%, b by 0.26% and c by 0.15%.", "The r²SCAN gap changes by −4 meV when squeezed and by +9 meV when stretched, so dE/d ln V is 0.33 eV and dE/dP is −3.4 meV per GPa. The two sides differ, so that slope is rough.", "The least direct gap changes by −7 meV when squeezed and by +9 meV when stretched, so its dE/d ln V is 0.39 eV and its dE/dP is −4.1 meV per GPa.", "Its elastic constants didn't settle whether the structure is mechanically stable, and these results are for it with its symmetry kept.", "A slope of under 1 eV in the volume is within the method's error, so even its sign is unsure.", "The remaining notes are on the crystal's structure and ground state.", "Without spin–orbit coupling, a wide gap in r²SCAN of an oxide of Bi is typically within about 10% of the measured edge of absorption."]}, "run_times": {"this_property": ["r²SCAN relaxation in a fixed cell, 6 runs (14 atoms, 192 k-points): from 5 s (2 steps) to 19 s (5 steps) on 16 vCPUs, summing to 63 s.", "r²SCAN single point with band energies, 3 runs (14 atoms, 48 k-points, bands at 41 k-points): 11 s each on 4 vCPUs (Intel Xeon), summing to 33 s.", "Together these used 19 vCPU-minutes."]}}